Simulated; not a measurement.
{"formula": "FeCrO2Cl2", "space_group": "Pmm2", "property": "band gap", "method": {"name": "HSE06, without phonons or spin–orbit coupling", "program": "dft", "known_error": "In our tests on 44 magnetic insulators of 3d metals, HSE06 missed the measured gap, mostly an edge of absorption, by 0.7 eV on average, and was usually too wide."}, "notes": ["The least direct gap is taken within one spin.", "Whether the gap is direct is judged in the zone of the magnetic cell, which is twice as large as the crystal's primitive cell and folds its bands.", "Excitations within a partly filled d shell can absorb light far below this gap.", "The remaining notes are on the crystal's structure and ground state.", "r²SCAN+U+rVV10 can choose the wrong magnetic order, or give one to a crystal that really has none."], "values": {"band_gap_eV": 2.71, "gap_type": "between opposite spins", "least_direct_gap_eV": 2.74, "sizes_of_the_largest_moments_within_atomic_spheres_μB": {"Fe": 3.96, "Cr": 2.47}}, "structure": {"cell": {"a": 3.242, "b": 3.84, "c": 7.769}, "sites": [["Fe", "1a", 0, 0, 0], ["Cr", "1d", 0.5, 0.5, 0.2223], ["O", "1b", 0, 0.5, 0.063], ["O", "1c", 0.5, 0, 0.165], ["Cl", "1b", 0, 0.5, 0.4379], ["Cl", "1c", 0.5, 0, 0.7775]], "relaxed_in": "r²SCAN+U+rVV10 (U = 2.5 eV on Fe and 1 eV on Cr)", "starting_structure": "a calculated one from the Open Quantum Materials Database"}, "ground_state": {"method": "r²SCAN+U+rVV10", "program": "dft", "energy_above_hull_meV_per_atom": 28, "band_gap_eV": 1.62, "magnetic_order": "ferrimagnetic"}, "notes_on_the_results": {"notes": ["The valence top is in the majority spin, and the conduction bottom in the other."]}, "run_times": {"this_property": ["HSE06 single point (12 atoms, 32 k-points, spin-polarised): 41 s on 16 vCPUs (Intel Xeon)."]}}